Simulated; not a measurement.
{"formula": "GaSbO4", "space_group": "Cmmm", "property": "phonon spectrum", "method": {"name": "harmonic phonons by finite displacements in r²SCAN", "program": "The DFT code for the forces and phonopy 4.13 for the dynamical matrices, with our own scripts for the force constants, their interpolation and the sums", "known_error": "In our tests of r²SCAN on insulators without moments, the highest optical frequency at Γ, without any longitudinal shift, was typically 1.3% from the measured one (91 crystals) and the entropy at 298 K 1.2% (62), with nine in ten within about 6 and 4%, but one soft polar mode was 30% too low. Those tests had phonopy's usual interpolation, and not this one, which hasn't been tested against measurement. It's least sure for the softest sound waves, which it can make too stiff or too soft, and so for the displacements, above all in layers, chains or molecules."}, "notes": ["The force constants are from frozen waves at 8 distinct wavevectors, on a superlattice that is at least 11 Å across.", "The LO–TO splitting is from Born charges and ε∞ found by perturbation theory with r²SCAN.", "The optical frequencies at Γ are without the shift of the longitudinal modes.", "The sums over the modes are given whether or not the crystal survives to each temperature, and leave out anharmonicity and thermal expansion.", "An instability between the calculated wavevectors could be missed, as could a weak one to a uniform strain.", "The Debye temperature is that of a Debye spectrum with the same mean frequency, and can lie far from the usual one, which rests on the sound waves.", "Wavevectors q are in the reciprocal axes of the conventional cell.", "The values leave out spin–orbit coupling.", "The remaining notes are on the crystal's structure and ground state.", "The gap in r²SCAN is typically 20 to 30% too narrow, by our tests."], "values": {"has_imaginary_modes": false, "highest_frequency_cm-1": 825, "optical_frequencies_at_gamma_cm-1": [140, 173, 239, 256, 292, 359, 412, 427, 445, 527, 591, 607, 642, 647, 795], "highest_longitudinal_frequency_at_gamma_cm-1": 796, "frequencies_at_zone_boundary_cm-1": {"q = (1, 0, 0)": [97, 109, 128, 154, 234, 251, 261, 311, 345, 430, 433, 485, 533, 561, 627, 640, 733, 811], "q = (1, 0, 1/2)": [104, 155, 199, 224, 268, 274, 283, 287, 328, 353, 507, 559, 567, 570, 610, 616, 716, 776], "q = (1/2, 1/2, 0)": [113, 146, 148, 174, 202, 244, 253, 289, 393, 393, 414, 473, 543, 569, 612, 638, 753, 821], "q = (1/2, 1/2, 1/2)": [131, 161, 170, 184, 276, 287, 291, 296, 354, 365, 490, 519, 553, 596, 633, 686, 695, 771], "q = (0, 0, 1/2)": [146, 171, 184, 204, 292, 301, 305, 311, 317, 347, 546, 559, 596, 600, 621, 660, 694, 758]}, "dispersion_cm-1": {"(ζ, 0, 0)": {"ζ = 0": [0, 0, 0, 140, 173, 239, 292, 319, 400, 412, 427, 445, 527, 591, 607, 647, 795, 796], "ζ = 1/4*": [39, 52, 116, 159, 169, 242, 293, 300, 399, 404, 418, 461, 528, 586, 610, 643, 767, 819], "ζ = 1/2*": [75, 95, 159, 196, 197, 249, 251, 296, 384, 404, 417, 481, 530, 573, 617, 634, 748, 825], "ζ = 3/4*": [100, 122, 150, 153, 225, 250, 257, 302, 360, 420, 426, 488, 532, 563, 624, 634, 738, 818], "ζ = 1": [97, 109, 128, 154, 234, 251, 261, 311, 345, 430, 433, 485, 533, 561, 627, 640, 733, 811]}, "(0, ζ, 0)": {"ζ = 0": [0, 0, 0, 140, 173, 256, 276, 359, 389, 412, 427, 445, 527, 591, 642, 647, 739, 795], "ζ = 1/4*": [37, 52, 84, 158, 169, 258, 260, 351, 385, 415, 428, 448, 531, 588, 640, 642, 742, 798], "ζ = 1/2*": [68, 96, 158, 159, 196, 211, 266, 335, 371, 421, 430, 457, 537, 579, 630, 642, 743, 805], "ζ = 3/4*": [90, 122, 144, 153, 215, 232, 267, 318, 354, 427, 432, 474, 537, 567, 627, 641, 737, 810], "ζ = 1": [97, 109, 128, 154, 234, 251, 261, 311, 345, 430, 433, 485, 533, 561, 627, 640, 733, 811]}, "(0, 0, ζ)": {"ζ = 0": [0, 0, 0, 140, 173, 239, 256, 292, 359, 412, 427, 527, 571, 607, 642, 647, 722, 795], "ζ = 1/8*": [55, 57, 115, 159, 206, 239, 252, 285, 346, 406, 451, 540, 576, 599, 638, 646, 719, 792], "ζ = 1/4*": [103, 106, 205, 215, 230, 240, 271, 277, 323, 387, 497, 566, 582, 586, 630, 648, 709, 782], "ζ = 3/8*": [132, 147, 203, 222, 259, 285, 286, 305, 326, 355, 533, 565, 588, 595, 623, 656, 697, 767], "ζ = 1/2": [146, 171, 184, 204, 292, 301, 305, 311, 317, 347, 546, 559, 596, 600, 621, 660, 694, 758]}}, "density_of_states": {"bin_width_cm-1": 50, "percent_of_modes": [0, 2, 8, 10, 8, 13, 9, 5, 2, 5, 7, 9, 8, 4, 4, 4, 2]}, "mean_frequency_cm-1": 407, "mean_frequency_by_element_cm-1": {"Ga": 229, "Sb": 246, "O": 492}, "debye_temperature_of_the_mean_frequency_K": 781, "widest_gap_cm-1": 0, "zero_point_energy_meV_per_atom": 75.7, "vibrational_free_energy_meV_per_atom": {"50 K": 76, "100 K": 75, "200 K": 68, "298 K": 55, "600 K": -20, "1000 K": -174}, "vibrational_entropy_J_per_K_mol_atoms": {"50 K": 0.6, "100 K": 3.1, "200 K": 9.8, "298 K": 16.2, "600 K": 30.6, "1000 K": 42.6}, "isochoric_heat_capacity_J_per_K_mol_atoms": {"50 K": 1.7, "100 K": 6.2, "200 K": 13.6, "298 K": 17.9, "600 K": 22.7, "1000 K": 24.1}, "isochoric_specific_heat_at_298_K_J_per_g_K": 0.421, "mean_on_site_force_constant_N_per_m": {"Ga": 256, "Sb": 597, "O": 261}, "rms_displacement_along_one_axis_at_298_K_Å": {"Ga": 0.059, "Sb": 0.05, "O": 0.069}, "rms_displacement_along_one_axis_at_0_K_Å": {"Ga": 0.035, "Sb": 0.028, "O": 0.052}, "rms_displacement_by_axis_at_298_K_Å": {"Ga": {"a": 0.061, "b": 0.064, "c": 0.053}, "Sb": {"a": 0.048, "b": 0.058, "c": 0.043}, "O": {"a": 0.071, "b": 0.075, "c": 0.06}}}, "structure": {"cell": {"a": 6.38, "b": 6.614, "c": 3.063}, "sites": [["Ga", "2a", 0, 0, 0], ["Sb", "2c", 0.5, 0, 0.5], ["O", "4h", 0.1935, 0, 0.5], ["O", "4i", 0, 0.3052, 0]], "relaxed_in": "r²SCAN", "starting_structure": "a calculated one from the Materials Project"}, "ground_state": {"method": "r²SCAN", "program": "dft", "energy_above_hull_meV_per_atom": 0, "magnetic_order": "none"}, "notes_on_the_results": {"notes": ["For the interpolation, each force constant, apart from the dipoles' part, which is summed by Ewald's method, is shared among its pair's periodic images, with weights that fall as the seventh power of their distance, and the shares are then adjusted to meet Born and Huang's conditions of rotational invariance and zero stress. That leaves the modes at the superlattice's own wavevectors as they were calculated.", "The zone's boundary is listed only where a wave doubles the cell. The softest mode there has 53% of its kinetic energy on Sb, 34% on Ga and 13% on O, and moves the atoms mostly along a.", "The spectrum has no gap wider than 6 cm⁻¹.", "The dispersion's lines are in the reciprocal axes of the conventional cell, and run from Γ up to the wave that doubles the primitive cell. A point with * is interpolated, which is least sure for the lowest branches, and can make a real mode imaginary, or an imaginary one real. At ζ = 0 the longitudinal modes have their shift for that direction."]}, "run_times": {"this_property": ["r²SCAN single point, 9 runs (6 atoms, 432 k-points): 10 to 18 s each on 4 vCPUs (AMD EPYC), summing to 2.2 min.", "r²SCAN single point, 35 runs: from 8 s (12 atoms, 216 k-points) to 18 s (24 atoms, 108 k-points) on 16 vCPUs (AMD EPYC), summing to 7.2 min.", "r²SCAN DFPT permittivity and Born charges with their ground state (6 atoms, 216 k-points, further k-points of its own for the field's response): 21 s on 4 vCPUs (AMD EPYC 9R45).", "phonopy, phonon spectrum and thermal properties from given force constants (6 atoms): 2 s on 4 vCPUs (AMD EPYC).", "phonopy, phonon spectrum and thermal properties from given force constants (6 atoms): 7 s on 1 vCPU (Intel Xeon).", "phonopy, phonon density of states from given force constants (6 atoms): 2 s on 1 vCPU (Intel Xeon).", "phonopy, phonon dispersion from given force constants (6 atoms): 1 s on 1 vCPU (Intel Xeon).", "Together these used 2.1 vCPU-hours."]}}